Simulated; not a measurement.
{"material": "amorphous SiO₂/largely crystalline HfO₂ with an oxide layer of Te, at 10.9×10¹⁴ cations/cm²", "family": "thinner and thicker dipole layers between amorphous silica and largely crystalline hafnia", "design": {"dopant": "Te", "codopant": null, "share": 50, "cations": 12}, "added_cations_1e14_per_cm2": {"Te": 10.88}, "method": "Learned potentials made this structure. NEP89 quenched the two films, and PET-MAD relaxed them, and then, with every mass set to 25 u, melted the middle of the stack at 5000 K, held it at 3200 K for 4.5 ps, cooled it to 1400 K in 9 ps and then to 100 K, and relaxed it. r²SCAN at 500 eV (PAW, Γ point, dipole correction) then relaxed it for up to 12 steps, towards 0.12 eV/Å. Atoms tagged 0 stayed where the potentials put them, and those tagged 2 moved as one body. The undoped stacks' and crystalline oxides' values were calculated beforehand in the DFT code, with the same PAW files. A threshold shift is the vacuum step of a blank, which is the same stack with a layer of HfO₂, less this stack's. The blank's layer has as many cations as this one. What HSE06 adds to the blank is taken from a blank with eight. No cell was tested for whether bonds still join the silica to the hafnia.", "check_against_measurements": "At this dose the method failed its check. With La, Al and Y, mean shifts from the blank were 0.37 V off, where predicting no shift gives 0.29, though the three came out in the measured order. From the stack with no layer, which wasn't the check's zero, they were 0.20 V off. The measured values were interpolated or scaled from other doses, and the other elements and quantities are unchecked at this one. No measured shift was compared for Te.", "limits": "There is no silicon channel, gate metal or fixed charge, and the layer was put at the interface by hand. The potentials have no explicit long-range electrostatics. PET-MAD's energies favour large dipoles more than r²SCAN's do, so it probably exaggerates differences between layers. The slab's free faces can set its gap. The melt's height is fixed by an assumed volume for each oxide, which the added thickness mostly repeats.", "note": "This is one small glass. Its step scatters from glass to glass by 0.6 to 1.2 V, depending on the layer, so only the mean of many is a prediction. A state's shares are as the DFT code divides it among the atoms, and another division would give other shares.", "zero_of_the_shifts": "The blank only adds HfO₂ to HfO₂, which should shift nothing, yet its vacuum step lies 0.41 ± 0.05 V from that of the stack with no layer, for an unknown cause. So the zero of these shifts is unsure by about that much, and those from the blank were mostly more negative than the measured ones.", "threshold_shift_of_all_cells_V": {"mean": -0.941, "standard_error": 0.08, "cells": 128, "mean_from_the_stack_with_no_layer": -0.531}, "r2SCAN": {"vacuum_step_hafnia_less_silica_eV": -1.347, "slab_gap_eV": 3.223, "highest_filled_state_shares": {"O": 0.89, "Si": 0.0, "Hf": 0.02, "Te": 0.09}, "lowest_empty_state_shares": {"O": 0.44, "Si": 0.01, "Hf": 0.02, "Te": 0.54}, "threshold_shift_V": -0.006, "largest_force_left_eV_per_angstrom": 0.081, "dopants": {"Te": {"effective_coordination_number": 3.3, "oxygen_bond_angstrom": 1.924, "share_of_its_oxygens_on_Si": 0.21, "share_of_its_oxygens_on_Hf": 0.56}}, "Si_O_Si_bridges": 43, "oxygens_on_one_Si": 10, "O_O_bonds": 0}, "structure_from_the_learned_potentials": {"cell_angstrom": [10.5, 10.5, 32.0], "elements": "O O O O Si Si O Si Si Si Si O O Si O O O O Si O O O Si O O O Si Si O Si Si Si Si O O O O Si O O O Si O Si O O O O Si O O O O O O Si Si O Si O O O O O Si O O O O Si O O Hf O O O O O O O O O O O O O O Hf O Hf O Hf O O Hf O O O O O Hf Hf O Hf O O O O O Hf O Hf Hf Hf O Hf O Hf O Hf O O O O O O Hf Hf Hf O Hf O O O Hf Hf Hf O O O O Hf Hf O O Te O Te O O Te Te O O O O Te O O Te O O Te O O O O Te O O Te O Te O Te O O O O Te", "tags": "111001101011111101001001001001000101011101111011100000110100111010100101112111121122211222112212121121212222222112221212121211122212112121121112111111111111111111111111111111111111", "positions_angstrom": [[1.192, 4.848, 11.442], [2.121, 8.472, 11.382], [6.758, 8.945, 14.784], [1.158, 9.436, 7.418], [10.282, 9.322, 8.224], [6.833, 5.767, 12.658], [3.614, 2.206, 12.748], [3.871, 9.848, 6.732], [1.013, 3.753, 12.633], [7.702, 5.45, 6.684], [3.994, 0.172, 9.639], [3.928, 6.75, 10.874], [0.787, 6.843, 9.808], [7.768, 8.504, 13.565], [4.614, 8.687, 12.487], [1.919, 4.251, 13.838], [6.388, 6.367, 6.485], [1.992, 0.234, 13.341], [8.786, 3.986, 9.077], [4.925, 8.612, 6.562], [10.264, 4.467, 9.361], [4.45, 1.598, 9.054], [5.206, 7.167, 7.246], [10.038, 3.443, 13.312], [5.641, 7.363, 8.81], [8.546, 9.056, 5.644], [5.31, 4.451, 14.923], [4.771, 2.083, 7.541], [7.656, 3.997, 5.95], [1.047, 5.263, 9.881], [1.164, 9.407, 5.806], [3.706, 4.853, 8.141], [9.131, 0.048, 6.048], [4.861, 4.924, 9.298], [3.899, 6.18, 7.205], [8.015, 3.384, 10.32], [9.299, 10.493, 7.677], [7.522, 3.131, 11.814], [5.564, 0.573, 12.974], [5.752, 9.479, 22.615], [9.624, 7.906, 7.764], [0.644, 8.115, 10.772], [6.43, 4.759, 16.094], [5.19, 2.138, 13.015], [5.296, 10.059, 10.43], [0.422, 7.996, 5.398], [2.873, 0.476, 10.787], [6.419, 6.176, 11.143], [5.256, 6.322, 10.032], [3.931, 3.467, 7.309], [6.352, 2.299, 7.408], [4.395, 0.877, 6.498], [0.125, 0.099, 5.341], [2.744, 9.601, 5.548], [1.093, 0.985, 20.59], [2.46, 1.257, 12.144], [9.46, 7.758, 6.128], [10.206, 7.794, 12.05], [7.792, 2.586, 6.755], [8.871, 6.288, 5.908], [7.793, 4.495, 12.635], [0.661, 1.86, 15.182], [7.687, 6.927, 13.352], [8.246, 1.367, 5.765], [5.689, 9.801, 11.99], [8.867, 2.793, 7.966], [1.271, 2.306, 11.878], [2.251, 5.004, 8.84], [7.91, 5.144, 8.29], [3.384, 7.703, 12.06], [3.472, 9.816, 8.32], [0.064, 9.314, 9.824], [10.137, 0.602, 19.222], [3.656, 9.601, 15.146], [1.495, 9.527, 26.656], [0.646, 7.781, 20.555], [1.394, 9.892, 18.652], [3.902, 4.751, 15.584], [5.215, 5.123, 20.564], [6.737, 6.029, 26.659], [6.195, 9.936, 19.451], [8.379, 2.177, 15.379], [1.809, 7.777, 24.84], [9.552, 9.532, 26.607], [9.549, 6.036, 26.614], [8.419, 7.604, 21.169], [0.428, 2.32, 22.774], [5.59, 0.78, 26.228], [4.34, 4.287, 24.646], [8.182, 6.033, 25.137], [5.752, 2.911, 22.14], [4.498, 7.827, 22.541], [4.339, 0.78, 24.641], [7.065, 4.282, 24.843], [5.054, 0.915, 22.663], [7.064, 0.781, 24.843], [3.066, 6.174, 22.961], [4.295, 6.039, 26.604], [8.365, 5.856, 23.078], [2.8, 7.169, 16.225], [5.594, 4.281, 26.231], [1.892, 0.835, 22.307], [7.064, 7.781, 24.846], [4.295, 4.368, 22.469], [1.813, 0.78, 24.839], [9.592, 0.781, 24.653], [9.551, 2.531, 26.608], [6.738, 9.531, 26.659], [1.81, 4.283, 24.834], [2.927, 9.529, 25.123], [4.296, 9.532, 26.596], [9.368, 0.829, 22.443], [1.984, 5.419, 15.432], [0.347, 0.779, 26.234], [9.591, 4.283, 24.654], [5.589, 7.78, 26.232], [9.164, 2.095, 20.694], [0.348, 4.28, 26.235], [3.199, 9.72, 22.961], [0.345, 7.778, 26.238], [0.444, 9.875, 22.706], [1.494, 6.026, 26.657], [7.952, 7.114, 16.329], [1.494, 2.533, 26.65], [7.068, 5.824, 18.734], [3.35, 2.271, 23.007], [7.116, 6.054, 21.506], [2.93, 6.031, 25.126], [8.18, 9.531, 25.135], [4.297, 2.532, 26.595], [9.748, 4.105, 22.562], [6.738, 2.531, 26.655], [0.228, 2.339, 18.291], [4.074, 0.753, 20.879], [8.182, 2.531, 25.134], [9.959, 8.031, 22.425], [2.929, 2.532, 25.121], [1.171, 4.609, 17.052], [8.376, 2.608, 23.075], [9.592, 7.778, 24.653], [2.734, 4.203, 21.338], [1.848, 5.947, 21.097], [7.232, 9.314, 21.134], [4.339, 7.779, 24.643], [5.56, 5.416, 13.621], [4.56, 0.305, 19.056], [7.194, 9.23, 12.227], [7.901, 5.444, 17.139], [9.116, 10.112, 20.739], [3.436, 7.441, 20.784], [2.049, 0.494, 15.324], [4.527, 6.517, 19.408], [2.951, 7.084, 13.502], [9.482, 9.072, 18.421], [8.335, 1.027, 18.119], [5.359, 8.306, 17.009], [7.271, 2.607, 20.715], [7.025, 0.88, 21.718], [5.92, 7.664, 20.877], [0.502, 8.242, 13.895], [6.246, 0.387, 16.381], [8.407, 9.456, 23.028], [0.613, 8.193, 18.615], [0.838, 9.61, 15.654], [9.206, 8.953, 14.167], [0.288, 5.977, 22.418], [8.126, 1.84, 12.53], [4.215, 7.84, 15.19], [5.907, 2.918, 11.798], [0.343, 6.621, 14.825], [9.573, 1.668, 13.941], [5.341, 1.911, 18.545], [7.173, 1.907, 16.969], [2.79, 5.763, 19.1], [1.522, 3.655, 18.683], [5.499, 2.886, 14.441], [5.619, 6.072, 22.867], [0.509, 4.713, 19.917], [8.146, 4.334, 21.109], [7.08, 8.996, 16.692]]}, "structure_after_r2SCAN": {"cell_angstrom": [10.5, 10.5, 32.0], "elements": "O O O O Si Si O Si Si Si Si O O Si O O O O Si O O O Si O O O Si Si O Si Si Si Si O O O O Si O O O Si O Si O O O O Si O O O O O O Si Si O Si O O O O O Si O O O O Si O O Hf O O O O O O O O O O O O O O Hf O Hf O Hf O O Hf O O O O O Hf Hf O Hf O O O O O Hf O Hf Hf Hf O Hf O Hf O Hf O O O O O O Hf Hf Hf O Hf O O O Hf Hf Hf O O O O Hf Hf O O Te O Te O O Te Te O O O O Te O O Te O O Te O O O O Te O O Te O Te O Te O O O O Te", "tags": "111001101011111101001001001001000101011101111011100000110100111010100101112111121122211222112212121121212222222112221212121211122212112121121112111111111111111111111111111111111111", "positions_angstrom": [[1.154, 4.981, 11.381], [2.154, 8.494, 11.338], [6.738, 9.04, 14.636], [1.158, 9.436, 7.418], [10.282, 9.322, 8.224], [6.839, 5.86, 12.603], [3.585, 2.418, 12.551], [3.871, 9.848, 6.732], [0.976, 3.869, 12.538], [7.702, 5.45, 6.684], [3.931, 0.195, 9.621], [3.964, 6.744, 10.914], [0.809, 6.913, 9.711], [7.752, 8.617, 13.423], [4.586, 8.713, 12.528], [1.852, 4.376, 13.76], [6.388, 6.367, 6.485], [2.069, 0.409, 13.28], [8.786, 3.986, 9.077], [4.925, 8.612, 6.562], [10.264, 4.514, 9.282], [4.45, 1.598, 9.054], [5.206, 7.167, 7.246], [9.99, 3.542, 13.165], [5.641, 7.363, 8.81], [8.546, 9.056, 5.644], [5.285, 4.61, 14.824], [4.771, 2.083, 7.541], [7.656, 3.997, 5.95], [1.023, 5.329, 9.81], [1.164, 9.407, 5.806], [3.706, 4.853, 8.141], [9.131, 0.048, 6.048], [4.854, 4.926, 9.3], [3.899, 6.18, 7.205], [8.127, 3.424, 10.388], [9.299, 10.493, 7.677], [7.519, 3.197, 11.838], [5.424, 0.68, 12.904], [6.041, 9.584, 22.175], [9.624, 7.906, 7.764], [0.677, 8.148, 10.72], [6.404, 4.932, 15.996], [5.137, 2.272, 12.904], [5.186, 10.046, 10.427], [0.422, 7.996, 5.398], [2.78, 0.556, 10.715], [6.476, 6.188, 11.064], [5.257, 6.326, 10.022], [3.931, 3.467, 7.309], [6.352, 2.299, 7.408], [4.395, 0.877, 6.498], [0.125, 0.099, 5.341], [2.744, 9.601, 5.548], [1.342, 1.135, 20.097], [2.439, 1.408, 12.043], [9.46, 7.758, 6.128], [10.238, 7.811, 11.995], [7.792, 2.586, 6.755], [8.871, 6.288, 5.908], [7.737, 4.548, 12.694], [0.727, 2.066, 15.02], [7.725, 7.038, 13.22], [8.246, 1.367, 5.765], [5.599, 9.867, 11.98], [8.867, 2.793, 7.966], [1.223, 2.424, 11.779], [2.251, 5.004, 8.84], [7.91, 5.144, 8.29], [3.376, 7.704, 12.073], [3.472, 9.816, 8.32], [0.073, 9.364, 9.818], [10.334, 0.709, 18.808], [3.634, 9.761, 15.102], [1.796, 9.664, 26.202], [0.887, 7.89, 20.111], [1.595, 9.967, 18.211], [3.88, 4.924, 15.488], [5.396, 5.197, 20.122], [7.039, 6.166, 26.205], [6.359, 10.123, 19.067], [8.503, 2.4, 15.247], [2.111, 7.914, 24.386], [9.854, 9.669, 26.153], [9.851, 6.173, 26.16], [8.67, 7.735, 20.738], [0.721, 2.444, 22.291], [5.892, 0.916, 25.774], [4.641, 4.423, 24.192], [8.483, 6.17, 24.683], [6.026, 3.011, 21.688], [4.794, 7.939, 22.08], [4.641, 0.916, 24.187], [7.367, 4.418, 24.39], [5.322, 1.01, 22.235], [7.366, 0.918, 24.389], [3.353, 6.316, 22.513], [4.597, 6.176, 26.15], [8.622, 5.946, 22.588], [2.858, 7.358, 16.228], [5.895, 4.418, 25.777], [2.186, 0.979, 21.808], [7.365, 7.918, 24.392], [4.551, 4.46, 22.018], [2.114, 0.916, 24.385], [9.893, 0.918, 24.199], [9.853, 2.668, 26.154], [7.04, 9.668, 26.205], [2.112, 4.42, 24.38], [3.229, 9.666, 24.669], [4.598, 9.669, 26.142], [9.663, 0.973, 22.022], [2.002, 5.658, 15.246], [0.649, 0.916, 25.78], [9.892, 4.42, 24.2], [5.891, 7.917, 25.778], [9.386, 2.185, 20.265], [0.649, 4.417, 25.781], [3.508, 9.862, 22.522], [0.646, 7.915, 25.784], [0.751, 10.023, 22.237], [1.795, 6.163, 26.204], [7.945, 7.27, 16.158], [1.796, 2.67, 26.196], [7.393, 5.931, 18.538], [3.644, 2.411, 22.567], [7.38, 6.17, 20.988], [3.232, 6.168, 24.672], [8.481, 9.668, 24.681], [4.598, 2.668, 26.141], [10.014, 4.264, 22.068], [7.04, 2.667, 26.201], [0.293, 2.506, 17.904], [4.233, 0.876, 20.492], [8.483, 2.667, 24.68], [10.224, 8.199, 21.97], [3.23, 2.669, 24.667], [1.14, 4.872, 16.877], [8.676, 2.75, 22.628], [9.894, 7.915, 24.199], [2.936, 4.329, 20.974], [2.087, 6.101, 20.762], [7.487, 9.434, 20.691], [4.641, 7.916, 24.189], [5.533, 5.599, 13.54], [4.676, 0.394, 18.68], [7.132, 9.349, 12.117], [8.026, 5.566, 16.853], [9.399, 10.212, 20.342], [3.687, 7.583, 20.33], [2.048, 0.674, 15.236], [4.676, 6.554, 18.976], [2.886, 7.1, 13.501], [9.658, 9.187, 18.036], [8.467, 1.106, 17.819], [5.406, 8.605, 16.889], [7.511, 2.703, 20.284], [7.281, 0.998, 21.292], [6.166, 7.789, 20.392], [0.482, 8.441, 13.778], [6.446, 0.584, 16.068], [8.689, 9.594, 22.586], [0.779, 8.293, 18.175], [0.766, 9.838, 15.477], [9.18, 9.117, 14.001], [0.559, 6.181, 22.071], [8.049, 1.889, 12.584], [4.258, 8.036, 15.192], [5.916, 2.997, 11.695], [0.33, 6.883, 14.789], [9.619, 1.779, 13.83], [5.379, 2.021, 18.173], [7.3, 2.086, 16.774], [2.927, 5.842, 18.761], [1.571, 3.786, 18.391], [5.443, 3.045, 14.322], [5.899, 6.197, 22.376], [0.63, 4.763, 19.763], [8.36, 4.399, 20.675], [7.171, 9.194, 16.503]]}, "run_times": ["melt and quench of 2 cells with the learned potential PET-MAD, 64 runs (180 atoms): 2,871 to 10,060 s each on 4 vCPUs (AMD EPYC, Intel Xeon).", "r²SCAN relaxation, 128 runs (180 atoms): 181 to 1,734 s each on 16 vCPUs (AMD EPYC, Intel Xeon).", "HSE06 single point, 4 runs (180 atoms): 1,315 to 2,470 s each on 16 vCPUs (Intel Xeon)."]}